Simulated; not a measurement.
{"formula": "CuP4O11", "space_group": "P-1", "property": "infrared spectrum", "method": {"name": "r²SCAN, from the harmonic vibrations at Γ and the Born charges, with those charges from Berry phases, and with the electronic permittivity in HSE06", "program": "dft", "known_error": "In our tests of r²SCAN on 200 measured infrared and Raman lines of 41 crystals, half of the frequencies were within 1.6% and nine in ten within 7%, soft ones worst, but no intensity was compared with a measurement; none of those tests was on a magnet."}, "notes": ["In our tests HSE06's electronic permittivity was 5% below the measured one in MnO, and 7 to 25% below PBEsol+U's in four oxides.", "By symmetry, the optical modes are 96Ag, seen in Raman spectra alone; and 93Au, seen in infrared spectra alone.", "Only a few kinds of bond are examined in naming a mode's motion, so it may also stretch others.", "The lines are at their harmonic, transverse frequencies. Stability away from Γ wasn't calculated. Intensities are areas, averaged over directions and for a mole of the formula as it's written. A relative one has the largest as 100, and is null where symmetry forbids the line. Only the main shares of the kinetic energy are given.", "The remaining notes are on the crystal's structure and ground state.", "r²SCAN can choose the wrong magnetic order, or give one to a crystal that really has none."], "caution": "The crystal's structure or ground state is in some doubt; see the notes after the results.", "structure": {"cell": {"a": 9.212, "b": 9.274, "c": 10.53, "alpha": 69.52, "beta": 70.53, "gamma": 89.46}, "sites": [["Cu", "2i", 0.227, 0.2733, 0.4994], ["Cu", "2i", 0.2551, 0.7734, 0.9842], ["P", "2i", 0.0924, 0.2385, 0.0953], ["P", "2i", 0.0937, 0.4528, 0.2514], ["P", "2i", 0.0944, 0.9019, 0.2367], ["P", "2i", 0.2381, 0.5845, 0.6125], ["P", "2i", 0.2554, 0.9195, 0.4371], ["P", "2i", 0.4103, 0.0937, 0.7143], ["P", "2i", 0.4189, 0.2364, 0.9296], ["P", "2i", 0.4503, 0.5808, 0.777], ["O", "2i", 0.0407, 0.7231, 0.9487], ["O", "2i", 0.0559, 0.198, 0.6879], ["O", "2i", 0.0731, 0.0797, 0.2224], ["O", "2i", 0.0788, 0.3522, 0.401], ["O", "2i", 0.0818, 0.5258, 0.7477], ["O", "2i", 0.1538, 0.3566, 0.1462], ["O", "2i", 0.1746, 0.0373, 0.4837], ["O", "2i", 0.1909, 0.6046, 0.1761], ["O", "2i", 0.1934, 0.9114, 0.0897], ["O", "2i", 0.1972, 0.8589, 0.3393], ["O", "2i", 0.2377, 0.24, 0.9611], ["O", "2i", 0.2549, 0.5307, 0.4948], ["O", "2i", 0.2485, 0.7674, 0.5705], ["O", "2i", 0.2924, 0.9581, 0.808], ["O", "2i", 0.3355, 0.6305, 0.8848], ["O", "2i", 0.3658, 0.536, 0.681], ["O", "2i", 0.3793, 0.2203, 0.5969], ["O", "2i", 0.3992, 0.323, 0.3154], ["O", "2i", 0.433, 0.9722, 0.3543], ["O", "2i", 0.4642, 0.1543, 0.0534], ["O", "2i", 0.4708, 0.1743, 0.8036], ["O", "2i", 0.4884, 0.4109, 0.8576]], "relaxed_in": "r²SCAN", "starting_structure": "a measured one from the Crystallography Open Database"}, "values": {"infrared_active_lines": 93, "strongest_line_cm-1": 1046, "its_intensity_km_per_mol": 1986, "total_intensity_km_per_mol": 12566, "highest_polar_longitudinal_frequency_cm-1": 1382, "lines": [{"frequency_cm-1": 35, "symmetry": "Ag", "relative_intensity": null, "raman_active": true, "kinetic_energy": "O 74%, P 16%"}, {"frequency_cm-1": 50, "symmetry": "Ag", "relative_intensity": null, "raman_active": true, "kinetic_energy": "O 72%, P 23%"}, {"frequency_cm-1": 62, "symmetry": "Au", "relative_intensity": 0, "raman_active": false, "kinetic_energy": "O 77%"}, {"frequency_cm-1": 65, "symmetry": "Ag", "relative_intensity": null, "raman_active": true, "kinetic_energy": "O 58%, P 28%"}, {"frequency_cm-1": 70, "symmetry": "Ag", "relative_intensity": null, "raman_active": true, "kinetic_energy": "O 54%, P 29%, Cu 17%"}, {"frequency_cm-1": 75, "symmetry": "Au", "relative_intensity": 0, "raman_active": false, "kinetic_energy": "O 75%, P 20%"}, {"frequency_cm-1": 77, "symmetry": "Ag", "relative_intensity": null, "raman_active": true, "kinetic_energy": "O 58%, Cu 22%, P 20%"}, {"frequency_cm-1": 84, "symmetry": "Au", "relative_intensity": 0, "raman_active": false, "kinetic_energy": "O 74%, P 23%"}, {"frequency_cm-1": 85, "symmetry": "Ag", "relative_intensity": null, "raman_active": true, "kinetic_energy": "O 61%, P 24%"}, {"frequency_cm-1": 93, "symmetry": "Ag", "relative_intensity": null, "raman_active": true, "kinetic_energy": "O 54%, Cu 29%, P 17%"}, {"frequency_cm-1": 94, "symmetry": "Au", "relative_intensity": 0, "raman_active": false, "kinetic_energy": "O 75%, P 18%"}, {"frequency_cm-1": 97, "symmetry": "Ag", "relative_intensity": null, "raman_active": true, "kinetic_energy": "O 65%, P 24%"}, {"frequency_cm-1": 103, "symmetry": "Au", "relative_intensity": 0, "raman_active": false, "kinetic_energy": "O 66%, P 20%"}, {"frequency_cm-1": 104, "symmetry": "Ag", "relative_intensity": null, "raman_active": true, "kinetic_energy": "O 62%, P 30%"}, {"frequency_cm-1": 107, "symmetry": "Ag", "relative_intensity": null, "raman_active": true, "kinetic_energy": "O 68%, P 26%"}, {"frequency_cm-1": 109, "symmetry": "Au", "relative_intensity": 0, "raman_active": false, "kinetic_energy": "O 73%, P 17%"}, {"frequency_cm-1": 111, "symmetry": "Au", "relative_intensity": 0, "raman_active": false, "kinetic_energy": "O 65%, Cu 19%, P 16%"}, {"frequency_cm-1": 114, "symmetry": "Au", "relative_intensity": 0, "raman_active": false, "kinetic_energy": "O 52%, Cu 31%, P 17%"}, {"frequency_cm-1": 116, "symmetry": "Ag", "relative_intensity": null, "raman_active": true, "kinetic_energy": "O 61%, Cu 24%, P 15%"}, {"frequency_cm-1": 121, "symmetry": "Ag", "relative_intensity": null, "raman_active": true, "kinetic_energy": "O 52%, P 24%, Cu 24%"}, {"frequency_cm-1": 123, "symmetry": "Au", "relative_intensity": 0, "raman_active": false, "kinetic_energy": "O 57%, Cu 30%"}, {"frequency_cm-1": 130, "symmetry": "Ag", "relative_intensity": null, "raman_active": true, "kinetic_energy": "O 66%, P 19%"}, {"frequency_cm-1": 130, "symmetry": "Au", "relative_intensity": 1, "raman_active": false, "kinetic_energy": "O 54%, Cu 35%"}, {"frequency_cm-1": 132, "symmetry": "Ag", "relative_intensity": null, "raman_active": true, "kinetic_energy": "O 71%, P 23%"}, {"frequency_cm-1": 133, "symmetry": "Au", "relative_intensity": 1, "raman_active": false, "kinetic_energy": "Cu 47%, O 43%"}, {"frequency_cm-1": 137, "symmetry": "Au", "relative_intensity": 0, "raman_active": false, "kinetic_energy": "O 68%, P 28%"}, {"frequency_cm-1": 142, "symmetry": "Au", "relative_intensity": 0, "raman_active": false, "kinetic_energy": "O 71%, P 21%"}, {"frequency_cm-1": 144, "symmetry": "Ag", "relative_intensity": null, "raman_active": true, "kinetic_energy": "O 51%, Cu 39%"}, {"frequency_cm-1": 152, "symmetry": "Ag", "relative_intensity": null, "raman_active": true, "kinetic_energy": "O 52%, Cu 35%"}, {"frequency_cm-1": 159, "symmetry": "Ag", "relative_intensity": null, "raman_active": true, "kinetic_energy": "O 59%, Cu 33%"}, {"frequency_cm-1": 162, "symmetry": "Au", "relative_intensity": 0, "raman_active": false, "kinetic_energy": "O 72%, P 18%"}, {"frequency_cm-1": 162, "symmetry": "Ag", "relative_intensity": null, "raman_active": true, "kinetic_energy": "O 65%, Cu 22%"}, {"frequency_cm-1": 181, "symmetry": "Au", "relative_intensity": 0, "raman_active": false, "kinetic_energy": "O 65%, P 18%, Cu 17%"}, {"frequency_cm-1": 183, "symmetry": "Au", "relative_intensity": 0, "raman_active": false, "kinetic_energy": "O 52%, Cu 37%"}, {"frequency_cm-1": 187, "symmetry": "Ag", "relative_intensity": null, "raman_active": true, "kinetic_energy": "O 62%, Cu 25%"}, {"frequency_cm-1": 187, "symmetry": "Au", "relative_intensity": 0, "raman_active": false, "kinetic_energy": "O 69%, P 17%"}, {"frequency_cm-1": 195, "symmetry": "Ag", "relative_intensity": null, "raman_active": true, "kinetic_energy": "O 82%, P 16%"}, {"frequency_cm-1": 199, "symmetry": "Au", "relative_intensity": 0, "raman_active": false, "kinetic_energy": "O 80%, P 19%"}, {"frequency_cm-1": 203, "symmetry": "Ag", "relative_intensity": null, "raman_active": true, "kinetic_energy": "O 82%, P 15%"}, {"frequency_cm-1": 208, "symmetry": "Ag", "relative_intensity": null, "raman_active": true, "kinetic_energy": "O 80%"}, {"frequency_cm-1": 209, "symmetry": "Au", "relative_intensity": 0, "raman_active": false, "kinetic_energy": "O 85%"}, {"frequency_cm-1": 222, "symmetry": "Au", "relative_intensity": 2, "raman_active": false, "kinetic_energy": "O 63%, Cu 29%"}, {"frequency_cm-1": 225, "symmetry": "Ag", "relative_intensity": null, "raman_active": true, "kinetic_energy": "O 78%"}, {"frequency_cm-1": 227, "symmetry": "Ag", "relative_intensity": null, "raman_active": true, "kinetic_energy": "O 73%, Cu 17%"}, {"frequency_cm-1": 229, "symmetry": "Au", "relative_intensity": 0, "raman_active": false, "kinetic_energy": "O 57%, Cu 33%"}, {"frequency_cm-1": 237, "symmetry": "Ag", "relative_intensity": null, "raman_active": true, "kinetic_energy": "O 73%, Cu 16%"}, {"frequency_cm-1": 238, "symmetry": "Au", "relative_intensity": 1, "raman_active": false, "kinetic_energy": "O 69%, Cu 17%"}, {"frequency_cm-1": 241, "symmetry": "Ag", "relative_intensity": null, "raman_active": true, "kinetic_energy": "O 72%, P 18%"}, {"frequency_cm-1": 244, "symmetry": "Ag", "relative_intensity": null, "raman_active": true, "kinetic_energy": "O 67%, P 18%, Cu 15%"}, {"frequency_cm-1": 247, "symmetry": "Au", "relative_intensity": 0, "raman_active": false, "kinetic_energy": "O 79%"}, {"frequency_cm-1": 249, "symmetry": "Au", "relative_intensity": 1, "raman_active": false, "kinetic_energy": "O 83%"}, {"frequency_cm-1": 253, "symmetry": "Ag", "relative_intensity": null, "raman_active": true, "kinetic_energy": "O 74%"}, {"frequency_cm-1": 258, "symmetry": "Au", "relative_intensity": 0, "raman_active": false, "kinetic_energy": "O 75%"}, {"frequency_cm-1": 271, "symmetry": "Au", "relative_intensity": 0, "raman_active": false, "kinetic_energy": "O 79%"}, {"frequency_cm-1": 272, "symmetry": "Ag", "relative_intensity": null, "raman_active": true, "kinetic_energy": "O 77%"}, {"frequency_cm-1": 277, "symmetry": "Au", "relative_intensity": 2, "raman_active": false, "kinetic_energy": "O 72%"}, {"frequency_cm-1": 277, "symmetry": "Ag", "relative_intensity": null, "raman_active": true, "kinetic_energy": "O 69%, Cu 19%"}, {"frequency_cm-1": 283, "symmetry": "Au", "relative_intensity": 0, "raman_active": false, "kinetic_energy": "O 86%"}, {"frequency_cm-1": 287, "symmetry": "Ag", "relative_intensity": null, "raman_active": true, "kinetic_energy": "O 80%"}, {"frequency_cm-1": 288, "symmetry": "Au", "relative_intensity": 0, "raman_active": false, "kinetic_energy": "O 78%"}, {"frequency_cm-1": 289, "symmetry": "Ag", "relative_intensity": null, "raman_active": true, "kinetic_energy": "O 66%, Cu 22%"}, {"frequency_cm-1": 295, "symmetry": "Ag", "relative_intensity": null, "raman_active": true, "kinetic_energy": "O 77%, P 17%"}, {"frequency_cm-1": 299, "symmetry": "Au", "relative_intensity": 2, "raman_active": false, "kinetic_energy": "O 68%, P 18%"}, {"frequency_cm-1": 302, "symmetry": "Au", "relative_intensity": 0, "raman_active": false, "kinetic_energy": "O 79%, P 15%"}, {"frequency_cm-1": 303, "symmetry": "Ag", "relative_intensity": null, "raman_active": true, "kinetic_energy": "O 81%"}, {"frequency_cm-1": 304, "symmetry": "Ag", "relative_intensity": null, "raman_active": true, "kinetic_energy": "O 83%"}, {"frequency_cm-1": 305, "symmetry": "Au", "relative_intensity": 5, "raman_active": false, "kinetic_energy": "O 63%, P 20%, Cu 17%"}, {"frequency_cm-1": 315, "symmetry": "Ag", "relative_intensity": null, "raman_active": true, "kinetic_energy": "O 70%, P 19%"}, {"frequency_cm-1": 319, "symmetry": "Au", "relative_intensity": 0, "raman_active": false, "kinetic_energy": "O 77%, P 22%"}, {"frequency_cm-1": 325, "symmetry": "Ag", "relative_intensity": null, "raman_active": true, "kinetic_energy": "O 87%"}, {"frequency_cm-1": 326, "symmetry": "Au", "relative_intensity": 1, "raman_active": false, "kinetic_energy": "O 81%"}, {"frequency_cm-1": 330, "symmetry": "Ag", "relative_intensity": null, "raman_active": true, "kinetic_energy": "O 82%"}, {"frequency_cm-1": 331, "symmetry": "Au", "relative_intensity": 0, "raman_active": false, "kinetic_energy": "O 86%"}, {"frequency_cm-1": 336, "symmetry": "Au", "relative_intensity": 0, "raman_active": false, "kinetic_energy": "O 83%"}, {"frequency_cm-1": 341, "symmetry": "Ag", "relative_intensity": null, "raman_active": true, "kinetic_energy": "O 84%, P 15%"}, {"frequency_cm-1": 353, "symmetry": "Au", "relative_intensity": 0, "raman_active": false, "kinetic_energy": "O 85%"}, {"frequency_cm-1": 356, "symmetry": "Au", "relative_intensity": 3, "raman_active": false, "kinetic_energy": "O 82%"}, {"frequency_cm-1": 359, "symmetry": "Ag", "relative_intensity": null, "raman_active": true, "kinetic_energy": "O 78%, P 16%"}, {"frequency_cm-1": 364, "symmetry": "Ag", "relative_intensity": null, "raman_active": true, "kinetic_energy": "O 80%"}, {"frequency_cm-1": 365, "symmetry": "Au", "relative_intensity": 2, "raman_active": false, "kinetic_energy": "O 85%"}, {"frequency_cm-1": 368, "symmetry": "Au", "relative_intensity": 1, "raman_active": false, "kinetic_energy": "O 80%, P 15%"}, {"frequency_cm-1": 369, "symmetry": "Ag", "relative_intensity": null, "raman_active": true, "kinetic_energy": "O 86%"}, {"frequency_cm-1": 380, "symmetry": "Au", "relative_intensity": 2, "raman_active": false, "kinetic_energy": "O 87%"}, {"frequency_cm-1": 380, "symmetry": "Ag", "relative_intensity": null, "raman_active": true, "kinetic_energy": "O 76%, P 22%"}, {"frequency_cm-1": 388, "symmetry": "Ag", "relative_intensity": null, "raman_active": true, "kinetic_energy": "O 83%"}, {"frequency_cm-1": 393, "symmetry": "Ag", "relative_intensity": null, "raman_active": true, "kinetic_energy": "O 84%, P 15%"}, {"frequency_cm-1": 408, "symmetry": "Au", "relative_intensity": 1, "raman_active": false, "kinetic_energy": "O 83%, P 16%"}, {"frequency_cm-1": 408, "symmetry": "Ag", "relative_intensity": null, "raman_active": true, "kinetic_energy": "O 74%, P 25%"}, {"frequency_cm-1": 411, "symmetry": "Au", "relative_intensity": 2, "raman_active": false, "kinetic_energy": "O 78%, P 21%"}, {"frequency_cm-1": 412, "symmetry": "Ag", "relative_intensity": null, "raman_active": true, "kinetic_energy": "O 63%, P 36%"}, {"frequency_cm-1": 414, "symmetry": "Au", "relative_intensity": 10, "raman_active": false, "kinetic_energy": "O 68%, P 32%"}, {"frequency_cm-1": 416, "symmetry": "Ag", "relative_intensity": null, "raman_active": true, "kinetic_energy": "O 85%"}, {"frequency_cm-1": 424, "symmetry": "Au", "relative_intensity": 4, "raman_active": false, "kinetic_energy": "O 79%, P 21%"}, {"frequency_cm-1": 434, "symmetry": "Au", "relative_intensity": 9, "raman_active": false, "kinetic_energy": "O 74%, P 25%"}, {"frequency_cm-1": 437, "symmetry": "Ag", "relative_intensity": null, "raman_active": true, "kinetic_energy": "O 72%, P 27%"}, {"frequency_cm-1": 443, "symmetry": "Au", "relative_intensity": 1, "raman_active": false, "kinetic_energy": "O 75%, P 23%"}, {"frequency_cm-1": 446, "symmetry": "Au", "relative_intensity": 6, "raman_active": false, "kinetic_energy": "O 72%, P 28%"}, {"frequency_cm-1": 450, "symmetry": "Ag", "relative_intensity": null, "raman_active": true, "kinetic_energy": "O 77%, P 22%"}, {"frequency_cm-1": 455, "symmetry": "Ag", "relative_intensity": null, "raman_active": true, "kinetic_energy": "O 70%, P 29%"}, {"frequency_cm-1": 457, "symmetry": "Ag", "relative_intensity": null, "raman_active": true, "kinetic_energy": "O 85%"}, {"frequency_cm-1": 462, "symmetry": "Au", "relative_intensity": 15, "raman_active": false, "kinetic_energy": "O 71%, P 28%"}, {"frequency_cm-1": 466, "symmetry": "Ag", "relative_intensity": null, "raman_active": true, "kinetic_energy": "O 71%, P 26%"}, {"frequency_cm-1": 471, "symmetry": "Ag", "relative_intensity": null, "raman_active": true, "kinetic_energy": "O 71%, P 29%"}, {"frequency_cm-1": 473, "symmetry": "Au", "relative_intensity": 8, "raman_active": false, "kinetic_energy": "O 73%, P 26%"}, {"frequency_cm-1": 476, "symmetry": "Au", "relative_intensity": 7, "raman_active": false, "kinetic_energy": "O 72%, P 27%"}, {"frequency_cm-1": 481, "symmetry": "Ag", "relative_intensity": null, "raman_active": true, "kinetic_energy": "O 73%, P 24%"}, {"frequency_cm-1": 485, "symmetry": "Au", "relative_intensity": 7, "raman_active": false, "kinetic_energy": "O 73%, P 25%"}, {"frequency_cm-1": 488, "symmetry": "Ag", "relative_intensity": null, "raman_active": true, "kinetic_energy": "O 72%, P 25%"}, {"frequency_cm-1": 493, "symmetry": "Au", "relative_intensity": 8, "raman_active": false, "kinetic_energy": "O 72%, P 26%"}, {"frequency_cm-1": 495, "symmetry": "Ag", "relative_intensity": null, "raman_active": true, "kinetic_energy": "O 71%, P 28%"}, {"frequency_cm-1": 496, "symmetry": "Au", "relative_intensity": 12, "raman_active": false, "kinetic_energy": "O 70%, P 28%"}, {"frequency_cm-1": 502, "symmetry": "Au", "relative_intensity": 2, "raman_active": false, "kinetic_energy": "O 70%, P 29%"}, {"frequency_cm-1": 510, "symmetry": "Ag", "relative_intensity": null, "raman_active": true, "kinetic_energy": "O 70%, P 29%"}, {"frequency_cm-1": 521, "symmetry": "Au", "relative_intensity": 0, "raman_active": false, "kinetic_energy": "O 71%, P 28%"}, {"frequency_cm-1": 525, "symmetry": "Ag", "relative_intensity": null, "raman_active": true, "kinetic_energy": "O 76%, P 23%"}, {"frequency_cm-1": 535, "symmetry": "Ag", "relative_intensity": null, "raman_active": true, "kinetic_energy": "O 69%, P 30%"}, {"frequency_cm-1": 535, "symmetry": "Au", "relative_intensity": 7, "raman_active": false, "kinetic_energy": "O 73%, P 26%"}, {"frequency_cm-1": 544, "symmetry": "Au", "relative_intensity": 2, "raman_active": false, "kinetic_energy": "O 67%, P 30%"}, {"frequency_cm-1": 548, "symmetry": "Ag", "relative_intensity": null, "raman_active": true, "kinetic_energy": "O 71%, P 27%"}, {"frequency_cm-1": 561, "symmetry": "Au", "relative_intensity": 9, "raman_active": false, "kinetic_energy": "O 69%, P 30%"}, {"frequency_cm-1": 561, "symmetry": "Ag", "relative_intensity": null, "raman_active": true, "kinetic_energy": "O 70%, P 29%"}, {"frequency_cm-1": 566, "symmetry": "Ag", "relative_intensity": null, "raman_active": true, "kinetic_energy": "O 69%, P 28%"}, {"frequency_cm-1": 569, "symmetry": "Au", "relative_intensity": 0, "raman_active": false, "kinetic_energy": "O 71%, P 26%"}, {"frequency_cm-1": 583, "symmetry": "Au", "relative_intensity": 2, "raman_active": false, "kinetic_energy": "O 75%, P 23%"}, {"frequency_cm-1": 593, "symmetry": "Ag", "relative_intensity": null, "raman_active": true, "kinetic_energy": "O 76%, P 22%"}, {"frequency_cm-1": 621, "symmetry": "Ag", "relative_intensity": null, "raman_active": true, "kinetic_energy": "O 60%, P 40%"}, {"frequency_cm-1": 622, "symmetry": "Au", "relative_intensity": 2, "raman_active": false, "kinetic_energy": "O 55%, P 45%"}, {"frequency_cm-1": 633, "symmetry": "Au", "relative_intensity": 2, "raman_active": false, "kinetic_energy": "O 58%, P 42%"}, {"frequency_cm-1": 646, "symmetry": "Ag", "relative_intensity": null, "raman_active": true, "kinetic_energy": "P 54%, O 46%"}, {"frequency_cm-1": 682, "symmetry": "Au", "relative_intensity": 3, "raman_active": false, "kinetic_energy": "O 54%, P 45%"}, {"frequency_cm-1": 686, "symmetry": "Ag", "relative_intensity": null, "raman_active": true, "kinetic_energy": "P 50%, O 49%"}, {"frequency_cm-1": 697, "symmetry": "Ag", "relative_intensity": null, "raman_active": true, "kinetic_energy": "O 50%, P 50%"}, {"frequency_cm-1": 698, "symmetry": "Au", "relative_intensity": 3, "raman_active": false, "kinetic_energy": "P 59%, O 41%"}, {"frequency_cm-1": 714, "symmetry": "Ag", "relative_intensity": null, "raman_active": true, "kinetic_energy": "P 54%, O 46%"}, {"frequency_cm-1": 721, "symmetry": "Au", "relative_intensity": 1, "raman_active": false, "kinetic_energy": "P 58%, O 41%"}, {"frequency_cm-1": 723, "symmetry": "Au", "relative_intensity": 1, "raman_active": false, "kinetic_energy": "P 66%, O 34%"}, {"frequency_cm-1": 741, "symmetry": "Ag", "relative_intensity": null, "raman_active": true, "kinetic_energy": "P 65%, O 35%", "motion": "stretches P–O"}, {"frequency_cm-1": 742, "symmetry": "Au", "relative_intensity": 2, "raman_active": false, "kinetic_energy": "P 61%, O 39%", "motion": "stretches P–O"}, {"frequency_cm-1": 747, "symmetry": "Ag", "relative_intensity": null, "raman_active": true, "kinetic_energy": "P 65%, O 35%", "motion": "stretches P–O"}, {"frequency_cm-1": 761, "symmetry": "Au", "relative_intensity": 15, "raman_active": false, "kinetic_energy": "P 67%, O 33%", "motion": "stretches P–O"}, {"frequency_cm-1": 766, "symmetry": "Ag", "relative_intensity": null, "raman_active": true, "kinetic_energy": "P 66%, O 34%", "motion": "stretches P–O"}, {"frequency_cm-1": 769, "symmetry": "Ag", "relative_intensity": null, "raman_active": true, "kinetic_energy": "P 64%, O 36%", "motion": "stretches P–O"}, {"frequency_cm-1": 781, "symmetry": "Au", "relative_intensity": 1, "raman_active": false, "kinetic_energy": "P 67%, O 33%", "motion": "stretches P–O"}, {"frequency_cm-1": 794, "symmetry": "Au", "relative_intensity": 5, "raman_active": false, "kinetic_energy": "P 65%, O 34%", "motion": "stretches P–O"}, {"frequency_cm-1": 798, "symmetry": "Ag", "relative_intensity": null, "raman_active": true, "kinetic_energy": "P 66%, O 34%", "motion": "stretches P–O"}, {"frequency_cm-1": 927, "symmetry": "Ag", "relative_intensity": null, "raman_active": true, "kinetic_energy": "O 80%, P 20%", "motion": "stretches P–O"}, {"frequency_cm-1": 933, "symmetry": "Au", "relative_intensity": 49, "raman_active": false, "kinetic_energy": "O 80%, P 20%", "motion": "stretches P–O"}, {"frequency_cm-1": 957, "symmetry": "Ag", "relative_intensity": null, "raman_active": true, "kinetic_energy": "O 83%, P 17%", "motion": "stretches P–O"}, {"frequency_cm-1": 958, "symmetry": "Au", "relative_intensity": 58, "raman_active": false, "kinetic_energy": "O 81%, P 19%", "motion": "stretches P–O"}, {"frequency_cm-1": 965, "symmetry": "Ag", "relative_intensity": null, "raman_active": true, "kinetic_energy": "O 79%, P 21%", "motion": "stretches P–O"}, {"frequency_cm-1": 988, "symmetry": "Au", "relative_intensity": 21, "raman_active": false, "kinetic_energy": "O 79%, P 21%", "motion": "stretches P–O"}, {"frequency_cm-1": 998, "symmetry": "Au", "relative_intensity": 9, "raman_active": false, "kinetic_energy": "O 79%, P 21%", "motion": "stretches P–O"}, {"frequency_cm-1": 1007, "symmetry": "Ag", "relative_intensity": null, "raman_active": true, "kinetic_energy": "O 78%, P 22%", "motion": "stretches P–O"}, {"frequency_cm-1": 1007, "symmetry": "Au", "relative_intensity": 2, "raman_active": false, "kinetic_energy": "O 80%, P 20%", "motion": "stretches P–O"}, {"frequency_cm-1": 1029, "symmetry": "Ag", "relative_intensity": null, "raman_active": true, "kinetic_energy": "O 78%, P 22%", "motion": "stretches P–O"}, {"frequency_cm-1": 1036, "symmetry": "Ag", "relative_intensity": null, "raman_active": true, "kinetic_energy": "O 79%, P 21%", "motion": "stretches P–O"}, {"frequency_cm-1": 1046, "symmetry": "Au", "relative_intensity": 100, "raman_active": false, "kinetic_energy": "O 77%, P 23%", "motion": "stretches P–O"}, {"frequency_cm-1": 1085, "symmetry": "Ag", "relative_intensity": null, "raman_active": true, "kinetic_energy": "O 83%, P 17%", "motion": "stretches P–O"}, {"frequency_cm-1": 1091, "symmetry": "Au", "relative_intensity": 15, "raman_active": false, "kinetic_energy": "O 92%", "motion": "stretches P–O"}, {"frequency_cm-1": 1101, "symmetry": "Au", "relative_intensity": 8, "raman_active": false, "kinetic_energy": "O 93%", "motion": "stretches P–O"}, {"frequency_cm-1": 1104, "symmetry": "Ag", "relative_intensity": null, "raman_active": true, "kinetic_energy": "O 90%", "motion": "stretches P–O"}, {"frequency_cm-1": 1110, "symmetry": "Ag", "relative_intensity": null, "raman_active": true, "kinetic_energy": "O 92%", "motion": "stretches P–O"}, {"frequency_cm-1": 1114, "symmetry": "Au", "relative_intensity": 3, "raman_active": false, "kinetic_energy": "O 86%", "motion": "stretches P–O"}, {"frequency_cm-1": 1124, "symmetry": "Ag", "relative_intensity": null, "raman_active": true, "kinetic_energy": "O 90%", "motion": "stretches P–O"}, {"frequency_cm-1": 1127, "symmetry": "Au", "relative_intensity": 2, "raman_active": false, "kinetic_energy": "O 85%, P 15%", "motion": "stretches P–O"}, {"frequency_cm-1": 1141, "symmetry": "Au", "relative_intensity": 5, "raman_active": false, "kinetic_energy": "O 78%, P 22%", "motion": "stretches P–O"}, {"frequency_cm-1": 1145, "symmetry": "Ag", "relative_intensity": null, "raman_active": true, "kinetic_energy": "O 78%, P 22%", "motion": "stretches P–O"}, {"frequency_cm-1": 1150, "symmetry": "Au", "relative_intensity": 8, "raman_active": false, "kinetic_energy": "O 76%, P 24%", "motion": "stretches P–O"}, {"frequency_cm-1": 1151, "symmetry": "Au", "relative_intensity": 9, "raman_active": false, "kinetic_energy": "O 78%, P 22%", "motion": "stretches P–O"}, {"frequency_cm-1": 1153, "symmetry": "Ag", "relative_intensity": null, "raman_active": true, "kinetic_energy": "O 77%, P 22%", "motion": "stretches P–O"}, {"frequency_cm-1": 1164, "symmetry": "Ag", "relative_intensity": null, "raman_active": true, "kinetic_energy": "O 75%, P 25%", "motion": "stretches P–O"}, {"frequency_cm-1": 1173, "symmetry": "Au", "relative_intensity": 3, "raman_active": false, "kinetic_energy": "O 78%, P 22%", "motion": "stretches P–O"}, {"frequency_cm-1": 1176, "symmetry": "Ag", "relative_intensity": null, "raman_active": true, "kinetic_energy": "O 78%, P 22%", "motion": "stretches P–O"}, {"frequency_cm-1": 1251, "symmetry": "Ag", "relative_intensity": null, "raman_active": true, "kinetic_energy": "O 55%, P 45%", "motion": "stretches P–O"}, {"frequency_cm-1": 1274, "symmetry": "Au", "relative_intensity": 70, "raman_active": false, "kinetic_energy": "O 56%, P 44%", "motion": "stretches P–O"}, {"frequency_cm-1": 1276, "symmetry": "Ag", "relative_intensity": null, "raman_active": true, "kinetic_energy": "O 56%, P 44%", "motion": "stretches P–O"}, {"frequency_cm-1": 1282, "symmetry": "Au", "relative_intensity": 24, "raman_active": false, "kinetic_energy": "O 56%, P 44%", "motion": "stretches P–O"}, {"frequency_cm-1": 1287, "symmetry": "Ag", "relative_intensity": null, "raman_active": true, "kinetic_energy": "O 57%, P 43%", "motion": "stretches P–O"}, {"frequency_cm-1": 1298, "symmetry": "Au", "relative_intensity": 0, "raman_active": false, "kinetic_energy": "O 58%, P 42%", "motion": "stretches P–O"}, {"frequency_cm-1": 1309, "symmetry": "Au", "relative_intensity": 15, "raman_active": false, "kinetic_energy": "O 58%, P 42%", "motion": "stretches P–O"}, {"frequency_cm-1": 1314, "symmetry": "Ag", "relative_intensity": null, "raman_active": true, "kinetic_energy": "O 59%, P 41%", "motion": "stretches P–O"}, {"frequency_cm-1": 1323, "symmetry": "Au", "relative_intensity": 26, "raman_active": false, "kinetic_energy": "O 59%, P 41%", "motion": "stretches P–O"}, {"frequency_cm-1": 1328, "symmetry": "Ag", "relative_intensity": null, "raman_active": true, "kinetic_energy": "O 59%, P 41%", "motion": "stretches P–O"}, {"frequency_cm-1": 1338, "symmetry": "Ag", "relative_intensity": null, "raman_active": true, "kinetic_energy": "O 58%, P 42%", "motion": "stretches P–O"}, {"frequency_cm-1": 1338, "symmetry": "Au", "relative_intensity": 9, "raman_active": false, "kinetic_energy": "O 59%, P 41%", "motion": "stretches P–O"}, {"frequency_cm-1": 1346, "symmetry": "Ag", "relative_intensity": null, "raman_active": true, "kinetic_energy": "O 60%, P 40%", "motion": "stretches P–O"}, {"frequency_cm-1": 1352, "symmetry": "Au", "relative_intensity": 7, "raman_active": false, "kinetic_energy": "O 59%, P 41%", "motion": "stretches P–O"}, {"frequency_cm-1": 1367, "symmetry": "Au", "relative_intensity": 5, "raman_active": false, "kinetic_energy": "O 60%, P 40%", "motion": "stretches P–O"}, {"frequency_cm-1": 1371, "symmetry": "Ag", "relative_intensity": null, "raman_active": true, "kinetic_energy": "O 58%, P 42%", "motion": "stretches P–O"}]}, "ground_state": {"method": "r²SCAN", "program": "dft", "energy_above_hull_meV_per_atom": 0, "magnetic_order": "ferromagnetic", "kind_of_order_is_decided_in_this_method": false}, "notes_on_the_results": {"notes": ["The Born charges, as means over directions and each element's atoms, are 2.36 for Cu, 3.77 for P and −1.59 for O. A line's dipole needn't follow from the mean Born charges, since their principal values run from −3.52 to −0.86 for O.", "The remaining notes are on the crystal's structure and ground state.", "The magnetic order is undecided, since the lowest states are too close to rank with confidence.", "Without a U, the gap in r²SCAN of a compound with moments on an open d shell can be several times too narrow."]}, "run_times": {"this_property": ["r²SCAN finite-difference Γ-point phonons with their ground state (64 atoms, 36 k-points, spin-polarised): 85 min on 16 vCPUs (AMD EPYC).", "r²SCAN single point with Berry-phase polarisation, 193 runs (64 atoms, 4×4×4 k-mesh, spin-polarised): 71 s to 6.1 min each on 16 vCPUs, summing to 8.0 h.", "HSE06 single point (64 atoms, 12 k-points, spin-polarised): 2.2 min on 16 vCPUs (AMD EPYC).", "HSE06 DFPT permittivity and Born charges with their ground state (64 atoms, 12 k-points, further k-points of its own for the field's response, spin-polarised): 58 min on 32 vCPUs (Intel Xeon).", "Together these used 183 vCPU-hours."]}}